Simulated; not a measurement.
{"material": "amorphous Al₇₉Y₂₁ oxide", "family": "amorphous high-κ oxides", "design": {"base": "Al", "second": "Y", "second_percent": 21, "third": null, "third_percent": 0, "fourth": null, "fourth_percent": 0, "nitrogen": 0}, "nominal_atomic_percent": {"Al": 31.6, "O": 60.0, "Y": 8.4}, "method": "One cell of this glass, which learned potentials quenched from the melt and DFT then relaxed. One cell's values scatter about the glass's. Springs kept the hot anions from pairing. So fast a quench leaves more disorder than a real glass has, and the composition may really crystallise or unmix. VASP then calculated the cells in r²SCAN+rVV10 at one k-point, without spin. A learned potential proposes how the ions follow a strain or a field, and directions in which it slides are pinned. That can leave one cell's modulus a fifth too high. The moduli are Voigt's averages, an upper bound. Neighbours are counted within 1.32 times the cation's usual distance to its three nearest anions, and their means are over the cations. The mean bond length averages each kind of bond's median. The formation energy is from the elements' crystals and molecules, with no correction. The electrons' responses are plain r²SCAN's. The spectrum is of independent electrons on a finer mesh, with the empty bands raised by HSE06's shift. Tauc's line is fitted where α is 30,000 to 200,000 per cm, and no gap is given where it ends well below the cells' lowest transitions. The index is at 633 nm, from ε∞ in a finite field, with that spectrum's dispersion.", "check_against_measurements": {"summary": "Against measurements on dense films and bulk glasses of oxides and oxynitrides, this method's mean error, and its root-mean-square error in a change, were: density 1% low and 5% (45 cases); Young's modulus 18% low and 21% (29 cases); index 1% high and 3% (34 cases); dielectric constant κ 3% low and 37% (76 cases); Tauc gap 13% low and 23% (31 cases, and 1 with no value). Over amorphous materials of all sorts, they were 1% high and 2% for 50 bond lengths, and 1% high and 13% for 53 coordination numbers. No formation energy or thermal conductivity was compared.", "properties": {"density": {"bar": "met", "least_change_taken_as_resolved": "12%"}, "Young's modulus": {"bar": "missed, with an error in a change of 21% (23% among films), against a bar of 11% and 64% for predicting no change", "least_change_taken_as_resolved": "26%"}, "refractive index": {"bar": "missed, with an error in a change of 4.1% among films, against a bar of 3.5% and 19% for predicting no change", "least_change_taken_as_resolved": "7%"}, "dielectric constant κ": {"bar": "missed, with an error in a change of 37% (45% among films), against a bar of 15% and 90% for predicting no change", "least_change_taken_as_resolved": "57%"}, "Tauc gap": {"bar": "missed, with an error in a change of 23%, against a bar of 9% and 39% for predicting no change", "least_change_taken_as_resolved": "26%"}, "mean bond length": {"bar": "missed, with an error in a change of 2.7% among films, against a bar of 2% and 22% for predicting no change", "least_change_taken_as_resolved": "4%"}, "mean coordination number": {"bar": "missed, with an error in a change of 13% (15% among films), against a bar of 10% and 69% for predicting no change", "least_change_taken_as_resolved": "17%"}}}, "atoms_in_the_cell": {"Al": 32, "O": 60, "Y": 8}, "density_g_per_cm3": 3.439, "youngs_modulus_gpa": 117.922, "mean_coordination": 4.7, "mean_bond_length_angstrom": 1.935, "formation_energy_ev_per_atom": -3.345, "static_dielectric_constant": 9.231, "refractive_index": 1.708, "tauc_gap_ev": 5.923, "bulk_modulus_gpa": 101.244, "shear_modulus_gpa": 45.151, "electronic_dielectric_constant": 2.868, "hse06_gap_between_levels_at_gamma_ev": 5.36, "failures": [], "structure_from_the_learned_potential": {"cubic_cell_side_angstrom": 10.703, "positions_angstrom": {"Al": [[6.868, 1.217, 0.915], [6.69, 6.309, 2.852], [7.397, 0.361, 7.401], [9.021, 3.238, 7.593], [10.073, 6.502, 6.558], [5.545, 8.816, 1.509], [10.551, 10.427, 4.071], [1.247, 1.928, 7.358], [4.072, 0.199, 0.054], [5.554, 2.176, 9.339], [8.373, 8.877, 2.376], [8.075, 4.87, 5.17], [6.479, 4.4, 0.375], [8.956, 8.534, 8.356], [6.133, 3.351, 3.226], [1.159, 4.449, 1.697], [0.017, 9.886, 0.827], [3.763, 9.515, 7.843], [2.361, 9.927, 2.151], [1.046, 7.107, 0.494], [6.531, 9.307, 9.464], [4.149, 7.865, 3.799], [1.908, 6.685, 8.268], [4.643, 5.087, 7.625], [8.56, 7.141, 0.303], [6.055, 6.551, 9.767], [5.365, 10.377, 5.505], [2.473, 0.415, 5.207], [3.632, 4.703, 4.697], [10.41, 5.081, 9.525], [1.706, 0.607, 9.585], [0.951, 9.178, 7.009]], "O": [[9.279, 8.881, 0.866], [7.457, 3.36, 4.382], [9.831, 1.281, 4.399], [5.787, 1.245, 4.892], [7.996, 7.165, 2.058], [2.075, 6.414, 9.995], [0.236, 5.834, 7.987], [5.464, 9.05, 8.02], [10.613, 2.991, 6.927], [5.041, 5.182, 10.425], [9.056, 9.508, 3.823], [0.7, 4.172, 10.668], [5.183, 8.759, 4.856], [1.901, 4.576, 4.375], [0.578, 7.591, 5.945], [3.59, 6.45, 4.585], [3.76, 10.483, 6.299], [10.125, 6.536, 10.532], [2.868, 0.494, 3.51], [2.78, 3.894, 1.44], [5.027, 3.53, 8.368], [0.06, 0.532, 10.395], [1.194, 0.181, 7.801], [5.909, 1.142, 7.968], [6.862, 9.757, 2.248], [5.964, 1.875, 2.282], [7.789, 7.873, 9.528], [1.032, 10.048, 5.344], [7.038, 6.182, 4.575], [3.317, 10.406, 9.273], [5.309, 7.375, 2.539], [4.339, 2.007, 10.61], [5.668, 8.118, 10.597], [8.173, 1.828, 7.006], [1.935, 2.301, 8.952], [9.315, 3.7, 9.272], [4.481, 3.607, 3.637], [6.861, 2.725, 10.518], [1.995, 2.006, 5.752], [7.496, 5.715, 10.554], [8.024, 10.045, 8.623], [8.615, 7.455, 6.952], [0.028, 3.318, 2.396], [8.468, 1.226, 1.589], [0.549, 10.324, 2.473], [6.574, 4.672, 2.137], [9.794, 5.333, 5.177], [2.494, 8.287, 7.609], [2.619, 8.477, 3.245], [10.635, 8.64, 8.346], [6.02, 0.061, 10.497], [2.409, 0.639, 0.753], [1.01, 6.18, 2.01], [1.398, 8.798, 0.706], [4.822, 4.553, 5.987], [2.972, 5.34, 7.903], [4.15, 9.842, 1.502], [7.061, 10.025, 6.02], [7.864, 4.383, 6.837], [5.749, 6.385, 8.022]], "Y": [[6.122, 2.818, 6.4], [3.611, 2.1, 2.2], [1.423, 6.763, 4.107], [6.526, 7.68, 6.341], [0.249, 3.185, 4.696], [2.985, 4.091, 9.946], [7.795, 0.807, 3.83], [9.948, 2.412, 0.471]]}}, "structure_relaxed_by_dft": {"cubic_cell_side_angstrom": 10.696, "positions_angstrom": {"Al": [[6.876, 1.196, 0.92], [6.678, 6.308, 2.849], [7.394, 0.362, 7.399], [9.017, 3.235, 7.59], [10.066, 6.5, 6.557], [5.534, 8.808, 1.5], [10.542, 10.415, 4.065], [1.258, 1.937, 7.357], [4.069, 0.203, 0.057], [5.552, 2.182, 9.337], [8.362, 8.878, 2.369], [8.074, 4.872, 5.167], [6.49, 4.389, 0.374], [8.941, 8.528, 8.358], [6.138, 3.348, 3.223], [1.157, 4.449, 1.71], [0.007, 9.89, 0.818], [3.756, 9.512, 7.839], [2.352, 9.917, 2.141], [1.052, 7.11, 0.495], [6.51, 9.297, 9.456], [4.136, 7.862, 3.797], [1.908, 6.684, 8.26], [4.638, 5.084, 7.618], [8.561, 7.137, 0.305], [6.082, 6.545, 9.751], [5.36, 10.37, 5.508], [2.471, 0.412, 5.203], [3.633, 4.699, 4.686], [10.396, 5.079, 9.524], [1.707, 0.607, 9.582], [0.947, 9.178, 7.002]], "O": [[9.265, 8.88, 0.858], [7.462, 3.362, 4.379], [9.828, 1.276, 4.404], [5.783, 1.243, 4.892], [7.985, 7.164, 2.052], [2.079, 6.418, 9.988], [0.232, 5.836, 7.99], [5.452, 9.044, 8.008], [10.611, 2.991, 6.929], [5.059, 5.177, 10.408], [9.051, 9.491, 3.821], [0.696, 4.182, 10.671], [5.173, 8.756, 4.853], [1.902, 4.568, 4.346], [0.581, 7.589, 5.947], [3.586, 6.445, 4.584], [3.754, 10.472, 6.297], [10.126, 6.54, 10.527], [2.858, 0.491, 3.503], [2.775, 3.887, 1.445], [5.015, 3.525, 8.357], [0.058, 0.533, 10.376], [1.206, 0.186, 7.792], [5.912, 1.148, 7.969], [6.849, 9.751, 2.234], [5.983, 1.871, 2.283], [7.769, 7.856, 9.524], [1.029, 10.042, 5.34], [7.038, 6.182, 4.57], [3.315, 10.399, 9.271], [5.299, 7.374, 2.538], [4.343, 2.007, 10.61], [5.654, 8.105, 10.587], [8.178, 1.822, 6.996], [1.94, 2.305, 8.953], [9.308, 3.693, 9.27], [4.487, 3.596, 3.638], [6.862, 2.712, 10.515], [2.001, 2.005, 5.748], [7.515, 5.701, 10.552], [8.004, 10.032, 8.624], [8.606, 7.446, 6.956], [0.027, 3.311, 2.4], [8.482, 1.2, 1.585], [0.541, 10.327, 2.464], [6.564, 4.674, 2.137], [9.792, 5.329, 5.179], [2.49, 8.285, 7.609], [2.604, 8.469, 3.24], [10.619, 8.651, 8.339], [6.013, 0.052, 10.494], [2.402, 0.639, 0.748], [1.007, 6.183, 2.008], [1.393, 8.803, 0.703], [4.822, 4.557, 5.978], [2.966, 5.339, 7.887], [4.142, 9.838, 1.501], [7.057, 10.016, 6.02], [7.864, 4.38, 6.834], [5.752, 6.376, 8.011]], "Y": [[6.12, 2.819, 6.397], [3.611, 2.095, 2.203], [1.413, 6.755, 4.104], [6.517, 7.674, 6.334], [0.249, 3.18, 4.692], [2.987, 4.099, 9.948], [7.788, 0.803, 3.846], [9.945, 2.41, 0.472]]}}, "run_times": ["melt and quench on the learned potential PET-MAD-S 1.6, 6 runs (100 atoms): 3,110 to 4,288 s each on 4 vCPUs (AMD EPYC, Intel Xeon).", "r²SCAN+rVV10 relaxation in VASP, 6 runs (100 atoms): 208 to 643 s each on 16 vCPUs (AMD EPYC, Intel Xeon).", "r²SCAN response to a field in VASP, 4 runs (100 atoms): 832 to 1,912 s each on 16 vCPUs (AMD EPYC, Intel Xeon).", "r²SCAN+rVV10 force constants in VASP, 4 runs (100 atoms): 391 to 484 s each on 16 vCPUs (AMD EPYC, Intel Xeon).", "r²SCAN+rVV10 elastic constants in VASP, 6 runs (100 atoms): 559 to 1,022 s each on 16 vCPUs (AMD EPYC, Intel Xeon).", "HSE06 levels in VASP, 4 runs (100 atoms): 124 to 392 s each on 16 vCPUs (AMD EPYC, Intel Xeon).", "r²SCAN optical spectrum in VASP, 4 runs (100 atoms): 426 to 762 s each on 16 vCPUs (AMD EPYC)."]}